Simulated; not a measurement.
{"material": "amorphous SiO₂/largely crystalline HfO₂ with an oxide layer of 50% Ce and 50% Sc", "family": "dipole layers between amorphous silica and largely crystalline hafnia", "design": {"dopant": "Sc", "codopant": "Ce", "share": 50}, "added_cations_1e14_per_cm2": {"Ce": 3.63, "Sc": 3.63}, "method": "Learned potentials made this structure. NEP89 quenched the two films, and PET-MAD relaxed them, and then, with every mass set to 25 u, melted the middle of the stack at 5000 K, held it at 3200 K for 4.5 ps, cooled it to 1400 K in 9 ps and then to 100 K, and relaxed it. r²SCAN at 500 eV (PAW, Γ point, dipole correction) then relaxed it for up to 12 steps, towards 0.12 eV/Å. Atoms tagged 0 stayed where the potentials put them, and those tagged 2 moved as one body. The undoped stacks' and crystalline oxides' values were calculated beforehand in the DFT code, with the same PAW files. A threshold shift is the vacuum step of a blank, which is the same stack with a layer of HfO₂, less this stack's.", "check_against_measurements": "This method missed its check: for six elements, differences between mean shifts were 0.32 V off, where 0.25 was allowed and predicting no change gives 0.44. That supports a large change's direction, and not its size. The other quantities are unchecked. No measured shift was compared for Ce. Measured with Sc alone, in other stacks: −0.05 V for a whole film of its oxide, with fixed charge taken out (Adachi et al., ECS Transactions 11(4), 157, 2007).", "limits": "There is no silicon channel, gate metal or fixed charge, and the layer was put at the interface by hand. The potentials have no explicit long-range electrostatics. PET-MAD's energies favour large dipoles more than r²SCAN's do, so it probably exaggerates differences between layers. The slab's free faces can set its gap. The melt's height is fixed by an assumed volume for each oxide, which the added thickness mostly repeats.", "note": "This is one small glass. Its step scatters from glass to glass by 0.6 to 1.2 V, depending on the layer, so only the mean of many is a prediction. A state's shares are as the DFT code divides it among the atoms, and another division would give other shares.", "zero_of_the_shifts": "The blank only adds HfO₂ to HfO₂, which should shift nothing, yet its vacuum step lies 0.26 ± 0.05 V from that of the stack with no layer, for an unknown cause. So the zero of these shifts is unsure by about that much, and those from the blank were mostly more negative than the measured ones.", "threshold_shift_of_all_cells_V": {"mean": -0.417, "standard_error": 0.062, "cells": 126, "mean_from_the_stack_with_no_layer": -0.152}, "r2SCAN": {"vacuum_step_hafnia_less_silica_eV": -0.557, "slab_gap_eV": 1.384, "highest_filled_state_shares": {"Si": 0.0, "O": 0.94, "Hf": 0.05, "Sc": 0.0, "Ce": 0.0}, "lowest_empty_state_shares": {"Si": 0.0, "O": 0.03, "Hf": 0.0, "Sc": 0.0, "Ce": 0.97}, "threshold_shift_V": -0.983, "largest_force_left_eV_per_angstrom": 0.077, "dopants": {"Ce": {"effective_coordination_number": 4.86, "oxygen_bond_angstrom": 2.219, "share_of_its_oxygens_on_Si": 0.39, "share_of_its_oxygens_on_Hf": 0.33}, "Sc": {"effective_coordination_number": 5.05, "oxygen_bond_angstrom": 2.081, "share_of_its_oxygens_on_Si": 0.28, "share_of_its_oxygens_on_Hf": 0.56}}, "Si_O_Si_bridges": 41, "oxygens_on_one_Si": 14, "O_O_bonds": 0}, "structure_from_the_learned_potentials": {"cell_angstrom": [10.5, 10.5, 30.0], "elements": "Si O Si O O O O Si Si Si O Si Si O O O O O Si O O O Si Si O O Si O O Si Si O Si O O O O O Si O O Si O O O O O Si Si O O O O Si Si O O O O O O Si Si O O O O Si O Si O O O Hf Hf O Hf Hf O Hf Hf O O O O O O O O O Hf Hf Hf O O O O O O O Hf Hf Hf Hf O O O O Hf O O O Hf O O Hf O O O O O Hf O O O O O Hf O O O O Hf O Hf Hf Hf Hf O O O O O Hf O O O O Sc Sc Ce O Ce Sc O O Sc O O O Ce O Ce O O O", "tags": "1111100100001101100111010101011000010011100001010010110000011100101110112221112112112111112221111212111212121111121222121121221211121111121112211111111111111111111111", "positions_angstrom": [[6.175, 6.016, 9.857], [10.176, 7.779, 11.024], [1.921, 4.291, 10.839], [7.644, 1.297, 12.474], [7.248, 0.126, 10.224], [4.228, 0.771, 6.325], [3.615, 0.023, 8.68], [0.649, 6.752, 10.288], [8.544, 1.323, 6.441], [1.654, 8.799, 6.945], [7.317, 7.693, 6.422], [6.32, 3.353, 6.477], [7.242, 5.489, 12.786], [7.147, 2.779, 10.341], [10.498, 6.438, 8.866], [6.925, 6.065, 11.277], [1.202, 5.469, 13.885], [3.289, 8.769, 6.776], [4.272, 9.977, 7.294], [5.912, 9.82, 12.638], [2.725, 10.197, 14.866], [4.812, 3.398, 15.647], [1.027, 1.058, 6.156], [5.781, 3.002, 9.519], [3.034, 5.487, 8.342], [4.483, 2.274, 10.238], [7.544, 6.204, 7.065], [2.177, 7.293, 10.089], [8.376, 9.32, 8.305], [5.892, 8.287, 17.143], [7.881, 2.735, 11.785], [3.107, 3.1, 7.451], [0.102, 6.146, 7.286], [7.594, 2.522, 5.892], [7.888, 10.376, 6.025], [9.449, 3.055, 11.718], [9.104, 5.886, 6.758], [1.35, 9.315, 8.487], [3.231, 1.781, 11.167], [9.84, 10.412, 10.199], [0.724, 5.36, 11.187], [2.081, 4.222, 7.986], [1.308, 1.248, 7.762], [0.946, 4.78, 6.979], [2.177, 1.953, 5.378], [7.016, 9.469, 17.343], [8.712, 1.345, 8.085], [7.204, 10.347, 11.873], [7.343, 9.203, 7.025], [6.665, 4.953, 6.484], [3.941, 1.196, 16.958], [1.139, 9.95, 5.898], [6.588, 6.989, 16.406], [3.406, 6.28, 9.719], [8.544, 0.18, 9.209], [5.803, 9.532, 7.417], [6.145, 2.661, 7.955], [0.892, 7.412, 6.637], [7.179, 6.339, 8.644], [7.199, 3.841, 12.764], [1.488, 3.699, 9.391], [9.892, 9.332, 11.438], [2.012, 0.276, 8.873], [4.918, 3.121, 5.64], [2.254, 3.013, 11.76], [10.025, 1.533, 5.796], [2.066, 0.895, 10.372], [3.647, 2.776, 16.592], [5.507, 4.578, 9.558], [3.613, 2.255, 6.151], [4.854, 6.992, 9.76], [8.429, 9.282, 12.128], [2.076, 9.698, 22.773], [9.082, 8.026, 23.903], [0.343, 5.59, 22.295], [0.307, 6.317, 20.357], [9.119, 2.693, 21.766], [0.161, 3.804, 18.998], [9.092, 4.6, 22.8], [7.72, 2.329, 15.955], [3.896, 5.399, 18.52], [7.333, 6.782, 24.031], [0.611, 10.096, 17.076], [7.434, 1.119, 21.458], [5.581, 1.634, 23.478], [10.107, 5.801, 15.802], [2.549, 10.204, 18.725], [3.606, 8.838, 20.762], [9.016, 4.7, 18.262], [2.454, 7.406, 18.126], [3.824, 0.299, 23.31], [7.325, 0.298, 23.322], [5.58, 8.035, 23.897], [3.659, 6.184, 20.33], [3.822, 3.728, 21.24], [8.948, 2.594, 19.78], [5.399, 10.354, 19.438], [3.835, 9.221, 24.613], [7.485, 8.998, 20.309], [9.083, 1.63, 23.493], [0.675, 0.411, 19.175], [7.299, 0.61, 19.437], [5.46, 8.458, 20.357], [3.843, 5.593, 22.293], [2.038, 2.003, 19.778], [2.082, 1.634, 23.475], [3.792, 3.308, 18.164], [2.072, 7.128, 22.097], [9.076, 9.491, 16.964], [3.872, 1.25, 21.478], [5.836, 4.934, 18.308], [6.05, 5.864, 13.798], [2.136, 2.664, 21.714], [5.593, 4.607, 22.79], [1.717, 4.84, 18.271], [0.322, 0.296, 23.32], [5.574, 7.127, 22.091], [3.833, 6.78, 24.034], [5.793, 2.338, 19.769], [0.328, 9.216, 24.622], [0.3, 2.135, 17.947], [5.667, 5.242, 15.633], [7.322, 9.219, 24.622], [9.096, 7.628, 18.069], [2.092, 4.604, 22.792], [0.333, 6.776, 24.04], [7.292, 3.699, 21.304], [7.348, 5.591, 22.293], [0.381, 3.733, 21.115], [7.671, 6.009, 20.296], [0.746, 1.79, 13.96], [5.582, 9.699, 22.761], [7.304, 3.918, 19.17], [8.993, 0.721, 15.939], [3.905, 1.289, 19.077], [9.087, 7.672, 20.071], [5.503, 2.727, 21.762], [2.079, 8.03, 23.902], [5.314, 7.652, 18.549], [7.317, 2.148, 17.861], [0.256, 1.164, 21.454], [9.086, 7.123, 22.095], [9.076, 9.694, 22.776], [2.06, 7.823, 20.072], [3.888, 5.807, 16.509], [7.413, 4.414, 16.023], [0.371, 8.974, 20.052], [9.562, 3.094, 15.364], [8.489, 6.127, 16.825], [0.404, 1.62, 15.993], [10.326, 7.387, 14.077], [2.169, 3.099, 15.99], [4.893, 10.497, 14.525], [1.79, 0.352, 13.282], [1.494, 7.743, 15.46], [4.641, 8.87, 16.261], [2.497, 9.078, 16.805], [3.586, 0.96, 12.496], [8.767, 5.861, 13.237], [6.375, 1.226, 14.99], [10.362, 3.828, 13.537], [3.292, 5.141, 10.877], [1.7, 5.625, 16.151], [9.012, 8.202, 15.383], [9.125, 10.498, 18.801], [0.492, 9.519, 12.592]]}, "structure_after_r2SCAN": {"cell_angstrom": [10.5, 10.5, 30.0], "elements": "Si O Si O O O O Si Si Si O Si Si O O O O O Si O O O Si Si O O Si O O Si Si O Si O O O O O Si O O Si O O O O O Si Si O O O O Si Si O O O O O O Si Si O O O O Si O Si O O O Hf Hf O Hf Hf O Hf Hf O O O O O O O O O Hf Hf Hf O O O O O O O Hf Hf Hf Hf O O O O Hf O O O Hf O O Hf O O O O O Hf O O O O O Hf O O O O Hf O Hf Hf Hf Hf O O O O O Hf O O O O Sc Sc Ce O Ce Sc O O Sc O O O Ce O Ce O O O", "tags": "1111100100001101100111010101011000010011100001010010110000011100101110112221112112112111112221111212111212121111121222121121221211121111121112211111111111111111111111", "positions_angstrom": [[6.134, 6.048, 9.823], [10.257, 7.901, 11.04], [1.886, 4.318, 10.832], [7.832, 1.452, 12.46], [7.285, 0.194, 10.254], [4.228, 0.771, 6.325], [3.615, 0.023, 8.68], [0.649, 6.806, 10.288], [8.544, 1.323, 6.441], [1.654, 8.799, 6.945], [7.317, 7.693, 6.422], [6.32, 3.353, 6.477], [7.106, 5.652, 12.797], [7.095, 2.877, 10.398], [10.498, 6.438, 8.866], [6.85, 6.119, 11.246], [0.936, 6.073, 13.874], [3.289, 8.769, 6.776], [4.272, 9.977, 7.294], [5.985, 10.096, 12.732], [2.542, 10.751, 14.86], [4.498, 3.958, 15.607], [1.027, 1.058, 6.156], [5.772, 3.05, 9.508], [3.034, 5.487, 8.342], [4.46, 2.317, 10.188], [7.544, 6.204, 7.065], [2.177, 7.321, 10.064], [8.376, 9.32, 8.305], [5.622, 8.823, 17.113], [7.886, 2.932, 11.814], [3.107, 3.1, 7.451], [0.102, 6.146, 7.286], [7.594, 2.522, 5.892], [7.888, 10.376, 6.025], [9.402, 3.423, 11.702], [9.104, 5.886, 6.758], [1.35, 9.315, 8.487], [3.225, 1.829, 11.12], [9.882, 10.477, 10.134], [0.725, 5.418, 11.197], [2.081, 4.222, 7.986], [1.308, 1.248, 7.762], [0.946, 4.78, 6.979], [2.177, 1.953, 5.378], [6.724, 10.024, 17.253], [8.712, 1.345, 8.085], [7.282, 10.514, 11.924], [7.343, 9.203, 7.025], [6.665, 4.953, 6.484], [3.598, 1.767, 16.942], [1.139, 9.95, 5.898], [6.296, 7.537, 16.338], [3.391, 6.296, 9.71], [8.544, 0.18, 9.209], [5.803, 9.532, 7.417], [6.145, 2.661, 7.955], [0.892, 7.412, 6.637], [7.179, 6.339, 8.644], [7.149, 3.989, 12.837], [1.469, 3.715, 9.387], [9.95, 9.465, 11.407], [2.012, 0.276, 8.873], [4.918, 3.121, 5.64], [2.221, 3.032, 11.745], [10.025, 1.533, 5.796], [2.06, 0.932, 10.35], [3.324, 3.338, 16.546], [5.463, 4.619, 9.497], [3.613, 2.255, 6.151], [4.824, 7.03, 9.718], [8.492, 9.397, 12.133], [1.78, 10.326, 22.718], [8.786, 8.655, 23.849], [0.047, 6.218, 22.24], [0.018, 6.942, 20.313], [8.812, 3.322, 21.729], [-0.086, 4.376, 18.968], [8.795, 5.229, 22.746], [7.442, 2.88, 15.889], [3.655, 5.965, 18.489], [7.036, 7.41, 23.976], [0.314, 10.683, 17.011], [7.12, 1.752, 21.416], [5.284, 2.263, 23.423], [9.859, 6.366, 15.813], [2.214, 10.842, 18.718], [3.307, 9.462, 20.704], [8.768, 5.283, 18.241], [2.151, 8.039, 18.055], [3.527, 0.927, 23.256], [7.028, 0.927, 23.267], [5.283, 8.663, 23.842], [3.354, 6.804, 20.27], [3.536, 4.359, 21.173], [8.643, 3.171, 19.742], [5.108, 10.98, 19.378], [3.538, 9.849, 24.559], [7.187, 9.635, 20.274], [8.786, 2.259, 23.439], [0.349, 1.032, 19.192], [7.015, 1.24, 19.391], [5.164, 9.095, 20.316], [3.547, 6.222, 22.239], [1.713, 2.681, 19.734], [1.785, 2.263, 23.421], [3.499, 3.9, 18.11], [1.775, 7.756, 22.042], [8.789, 10.047, 16.922], [3.571, 1.884, 21.417], [5.582, 5.502, 18.212], [5.876, 6.114, 13.723], [1.848, 3.31, 21.677], [5.297, 5.235, 22.736], [1.445, 5.446, 18.252], [0.026, 0.925, 23.266], [5.277, 7.755, 22.036], [3.536, 7.408, 23.979], [5.513, 2.972, 19.717], [0.032, 9.845, 24.567], [-0.008, 2.714, 17.91], [5.416, 5.746, 15.623], [7.026, 9.848, 24.567], [8.787, 8.214, 18.045], [1.796, 5.233, 22.737], [0.037, 7.404, 23.985], [7.004, 4.325, 21.261], [7.051, 6.219, 22.238], [0.075, 4.35, 21.083], [7.372, 6.617, 20.243], [0.522, 2.217, 13.965], [5.285, 10.328, 22.707], [7.045, 4.528, 19.133], [8.684, 1.274, 15.898], [3.592, 1.902, 19.057], [8.8, 8.326, 20.039], [5.219, 3.351, 21.712], [1.782, 8.658, 23.847], [5.059, 8.222, 18.53], [7.043, 2.72, 17.792], [-0.044, 1.757, 21.384], [8.789, 7.752, 22.041], [8.78, 10.322, 22.721], [1.77, 8.427, 20.019], [3.64, 6.392, 16.492], [7.167, 4.957, 16.013], [0.071, 9.582, 20.022], [9.311, 3.628, 15.31], [8.225, 6.695, 16.807], [0.122, 2.132, 15.982], [10.032, 7.872, 14.064], [1.853, 3.695, 15.942], [4.754, 10.869, 14.493], [1.619, 0.821, 13.262], [1.186, 8.353, 15.442], [4.357, 9.4, 16.249], [2.203, 9.718, 16.777], [3.555, 1.056, 12.477], [8.596, 6.137, 13.241], [6.074, 1.81, 14.885], [10.217, 4.306, 13.544], [3.266, 5.158, 10.87], [1.459, 6.289, 16.179], [8.702, 8.728, 15.364], [8.829, 11.08, 18.75], [0.499, 9.799, 12.566]]}, "run_times": ["melt and quench of 2 cells with the learned potential PET-MAD, 64 runs (166 atoms): 2,159 to 4,455 s each on 4 vCPUs (AMD EPYC, Intel Xeon).", "r²SCAN relaxation, 127 runs (166 atoms): 387 to 5,953 s each on 16 vCPUs (AMD EPYC, Intel Xeon).", "HSE06 single point, 4 runs (166 atoms): 468 to 1,099 s each on 16 vCPUs (AMD EPYC, Intel Xeon)."]}